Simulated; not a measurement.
{"formula": "NaOsO3", "space_group": "Pnma", "property": "the elastic constants, and the bulk, shear and Young's moduli", "method": {"name": "small strains, starting from the crystal as relaxed in optB88-vdW", "program": "VASP 6.6.1", "run_in": "optB88-vdW", "as_run": ["VASP strained the relaxed crystal, in optB88-vdW."], "in_general": "The cell is strained slightly along each independent direction, its atoms are relaxed, and the elastic constants are read from the stresses, in the ground state's own method and magnetic order. The moduli are Hill's means for a dense polycrystal at 0 K. They say how a perfect crystal gives at first, and nothing of when it yields or breaks. Our DFT code, VASP or ABINIT gives the forces and stresses, and our own scripts fit the constants to them. Outside our DFT code they also relax the atoms, and they correct VASP's stress for its cutoff.", "caveats": ["The ground state's runs didn't search the filling of the open d or f shell, so a state of lower energy, perhaps with a gap, may have been missed."]}, "notes": ["VASP strained the relaxed crystal, in optB88-vdW."], "values": {"bulk_modulus_in_GPa": 158, "shear_modulus_in_GPa": 91, "Young's_modulus_in_GPa": 228}, "structure": {"cell": {"a": 5.406, "b": 7.593, "c": 5.339}, "sites": [["Na", "4c", 0.0411, 0.25, 0.4892], ["Os", "4a", 0, 0, 0], ["O", "4c", 0.4875, 0.25, 0.5889], ["O", "8d", 0.2076, 0.5449, 0.7059]], "relaxed_in": "optB88-vdW", "starting_structure": "a calculated one from the Materials Project"}, "notes_on_the_results": {"notes": ["Elastic constants in GPa (atoms relaxed under strains of about 1%, x along a and y in the plane of a and b): C₁₁ = 280, C₁₂ = 72.4, C₁₃ = 144, C₂₂ = 354, C₂₃ = 55.5, C₃₃ = 253, C₄₄ = 65.9, C₅₅ = 142, C₆₆ = 72.4.", "A polycrystal, by Hill's mean: bulk modulus 158 GPa, shear modulus 90.7 GPa, Young's modulus 228 GPa, Poisson's ratio 0.26."]}, "run_times": {"this_calculation": ["The learned potential PET-OMat, finite-difference Hessian to precondition DFT's relaxation, 7 runs (20 atoms): 12 to 14 s each on 4 vCPUs (AMD EPYC), summing to 91 s.", "VASP, optB88-vdW relaxation in a fixed cell for the elastic constants, 7 runs (20 atoms, 968 k-points, spin-polarised): from 43 min (4 steps) to 1.9 h (5 steps) on 32 vCPUs (AMD EPYC), summing to 9.2 h.", "VASP, optB88-vdW single point for the elastic constants (20 atoms, 968 k-points, spin-polarised): 62 min on 32 vCPUs (AMD EPYC).", "Together these used 326 vCPU-hours."]}}